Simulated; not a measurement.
{"formula": "LaScMgGe2", "space_group": "I-4m2", "property": "optical response and colour of a metal", "method": {"name": "r²SCAN", "program": "dft", "known_error": "In our tests on 21 metals, its reflectance near 633 nm missed the measured one by 4 percentage points in the median, but by 19 to 28 in copper, TiN and AuAl₂, and in an earlier test by 38 in VN."}, "notes": ["The spectrum is that of independent particles, without local fields or spin–orbit coupling. The free electrons' damping isn't calculated, but taken as 0.1 eV. The transitions between bands are smeared by 0.1 eV, and their lifetimes, which would smooth peaks and dips, are left out.", "A reflectance is a flat surface's at normal incidence, and the colour is that of its mirror reflection in daylight. They and ε are means over polarisations. The film is free-standing and has that mean ε, and the sunlight is AM1.5G. The sphere is far smaller than the wavelength, and a value for a range is a mean over photon energy. The dip is the lowest clear local minimum from 390 to 750 nm, and its place is only rough.", "r²SCAN misplaces the f levels of La, so the transitions from or to them are unreliable.", "The lowest plasmon is taken as the first energy at which ε₁ rises through zero with an ε₂ under 2, or under 5 if that zero is sharp. The strongest peak of energy loss can lie far higher. Over 8 eV ε₁ often grazes zero, so the plasmon can be many eV wide, and another zero could have counted. Its energy hasn't been tested against measurement."], "values": {"unscreened_plasma_energy_of_free_electrons_eV": 2.71, "least_unscreened_plasma_energy_over_polarisations_eV": 2.26, "polarisation_of_plasmon_and_onset": "along c", "lowest_plasmon_eV": 13.94, "interband_onset_eV": null, "reflectance_percent": {"450 nm": 47, "550 nm": 46, "633 nm": 51, "650 nm": 52}, "permittivity_at_633_nm": {"ε1": 2.9, "ε2": 18}, "dip_in_reflectance": {"wavelength_nm": 400, "reflectance_percent": 41}, "interband_ε2": {"0.5 eV": 49, "0.75 eV": 40, "1 eV": 19, "1.25 eV": 17, "1.5 eV": 15, "2 eV": 16, "3 eV": 11, "5 eV": 9.0}, "colour_CIELAB": {"L*": 74, "a*": 2, "b*": 1, "C*": 2}, "sunlight_absorbed_by_an_opaque_piece_percent": 50, "daylight_through_a_10_nm_film_percent": 29, "width_of_hyperbolic_range_eV": 0.04, "absorption_of_a_small_sphere_in_water_um2_per_um3": {"400 to 700 nm": 15, "700 to 1350 nm": 4.5}, "mean_interband_ε2_from_800_to_2500_nm": 27}, "structure": {"cell": {"a": 4.383, "c": 11.911}, "sites": [["La", "2a", 0, 0, 0], ["Sc", "2c", 0, 0.5, 0.25], ["Mg", "2d", 0, 0.5, 0.75], ["Ge", "4e", 0, 0, 0.3894]], "relaxed_in": "r²SCAN", "starting_structure": "a calculated one from the Alexandria database"}, "ground_state": {"method": "r²SCAN", "program": "dft", "energy_above_hull_meV_per_atom": 39, "magnetic_order": "none"}, "notes_on_the_results": {"notes": ["The free electrons' plasma energy is 2.71 eV (2.3 across c and 3.4 along c). The plasmon is given for light polarised along c, where the crystal conducts best. That polarisation's ε₁ first rises through zero at 0.27 eV, but with an ε₂ of 111 that is too damped to count as a plasmon. The lowest zero that is sharp, or has little loss, is the plasmon at 13.94 eV.", "Up to 8 eV, the mean ε₂ of the transitions between bands has local peaks of 50 at 0.6 eV and 14 at 3.7 eV. For light polarised along c, the ε₂ of the transitions between bands is already over 1 at 0.3 eV, the lowest energy that is looked at, so no onset is given. A clear window, in which it stays under 1 just above the plasmon, is looked for only where the plasmon lies under 5 eV.", "At 633 nm, by axis, ε is 7.0 + 19i across c and −5.1 + 16i along c. Depending on the polarisation, it reflects 48% across c and 57% along c, a contrast of 9 points.", "The absorption of a small sphere of it in water has no strong, clear peak between 0.5 and 5 eV, but rises to 59 μm² per μm³ by 5 eV. The sphere's plasmon needs ε₁ near −3.5 and a small ε₂.", "From 0.59 eV to 2.37 eV, ε₁ is negative for one polarisation and positive for another, and that is the widest of several such stretches. But to count as hyperbolic it has to be larger in size than ε₂ in both, and no such range is 0.05 eV wide. Within that stretch it comes nearest at 1.04 eV, where ε is 17 + 11i across c and −33 + 32i along c."]}, "run_times": {"this_property": ["r²SCAN single point with independent-particle optics (5 atoms, 512 k-points, 82 bands, k·p interpolation between the k-points): 55 s on 4 vCPUs (AMD EPYC)."]}}